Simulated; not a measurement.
{"formula": "Ba4GaNb3O12", "space_group": "Im-3m", "property": "magnetic moments under pressure", "method": {"name": "r²SCAN, from cells of slightly less and more volume with the shape and atoms relaxed, at 0 K", "program": "dft", "known_error": "In our tests of r²SCAN on three strongly magnetic metals, the net moment's fall with pressure was within 12% of the measured one in two of them, but three times too small in YFe₂, and in 29 crystals whose d ln m/d ln V was 1 or more, another meta-GGA found no magnetic order in half, and typically differed by a factor of two in the rest."}, "notes": ["The remaining notes are on the crystal's structure and ground state.", "Without a U, r²SCAN can turn an insulating oxide or halide with moments into a metal.", "r²SCAN can give a metal moments that are too large, or that the real one lacks, and can choose the wrong order."], "caution": "The crystal's structure or ground state is in some doubt; see the notes after the results.", "structure": {"cell": {"a": 8.148}, "sites": [["Ba", "8c", 0.25, 0.25, 0.25], ["Ga", "2a", 0, 0, 0], ["Nb", "6b", 0, 0.5, 0.5], ["O", "12d", 0.25, 0, 0.5], ["O", "12e", 0.2509, 0, 0]], "relaxed_in": "r²SCAN", "starting_structure": "a calculated one from the Alexandria database"}, "values": {"log_moment_slope_with_log_volume": 0.41, "hydrostatic_bulk_modulus_GPa": 174}, "ground_state": {"method": "r²SCAN", "program": "dft", "energy_above_hull_meV_per_atom": 52, "magnetic_order": "ferromagnetic"}, "notes_on_the_results": {"notes": ["With 2% less and more volume (steps of 0.02 in ln V), and the shape and atoms relaxed, in the same magnetic order, the pressure changes by +3.65 and −3.33 GPa, which is a bulk modulus of 174 GPa.", "The integral of the spin density's size, which is 0.11 μB per atom, changes by −1.06% when squeezed and by +0.58% when stretched, so d ln m/d ln V is 0.41. The net moment changes by −0.014 and +0.005 μB per formula unit.", "The remaining notes are on the crystal's structure and ground state.", "The Nb ions lie on a symmetry axis and, by a rough count from the net moment, may have their d level partly filled, and no run started from a Jahn–Teller distortion that alternates from ion to ion. So r²SCAN could have missed a gap that needs such a distortion, or an order of the orbitals or charges.", "The ground state's Fermi level lies about 0.7 eV above a gap of about 2.6 eV, with 2 electrons between them for every 20 atoms."]}, "run_times": {"this_property": ["r²SCAN relaxation in a fixed cell, 3 runs (20 atoms, 7×7×7 k-mesh, spin-polarised): from 40 s (2 steps) to 61 s (3 steps) on 16 vCPUs, summing to 2.6 min."]}}